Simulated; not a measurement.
{"formula": "As2Se3", "space_group": "C2/m", "property": "point defect", "of": {"defect": "Se vacancy", "site": ["Se", "4i", 0.4665, 0, 0.7111]}, "method": {"name": "r²SCAN+rVV10 supercell at one k-point, searched from several starting structures in PBEsol, corrected for its size, and set against HSE06's band edges, with the energies of the states that are stable or nearly so from a larger supercell of 100 atoms", "program": "VASP 6.6.1, with our DFT code for the band edges and the permittivity, and pydefect 0.10.1 for the correction", "known_error": "Seven anion vacancies' levels were 0.6 eV from measured ones on average; formation energies were 0.5 eV off for Schottky and Frenkel pairs, nearly all in halides, and a like calculation of neutral oxygen vacancies was 0.8 eV off; those tests had no larger supercell."}, "notes": ["An element's sites are numbered in the order in which the structure lists them.", "The remaining notes are on the crystal's structure and ground state.", "The measured crystal that matches it was made under high pressure, and may be only metastable at normal pressure.", "A real form can lie above another if it is made at high pressure or temperature. DFT can also misrank two forms, as r²SCAN puts rutile above anatase, and hcp Co above bcc."], "caution": "Some of these results are doubtful; see the notes after them.", "structure": {"cell": {"a": 13.679, "b": 3.734, "c": 9.503, "beta": 94.74}, "sites": [["As", "4i", 0.1154, 0, 0.4328], ["As", "4i", 0.2955, 0, 0.8623], ["Se", "4i", 0.1309, 0, 0.9661], ["Se", "4i", 0.2728, 0, 0.3346], ["Se", "4i", 0.4665, 0, 0.7111]], "relaxed_in": "r²SCAN+rVV10", "starting_structure": "a measured one from the Crystallography Open Database"}, "values": {"host_band_gap_eV": 1.06, "stable_charges": [2, 0], "further_charges_may_be_stable": true, "transition_levels": [{"charges": "+2/0", "above_valence_band_eV": 0.52, "below_conduction_band_eV": 0.54}], "formation_energy_with_fermi_level_at_valence_band_top_eV": {"+2": 0.17, "+1": 0.83, "0": 1.2}, "formation_energy_with_fermi_level_in_mid_gap_eV": 1.2, "growth_for_these_energies": {"favours_the_defect": "most", "chemical_potentials_from_elements_at_0_K_eV": {"Se": -0.18}, "in_equilibrium_with": ["solid As₄Se₄ from the Materials Project"]}, "opposite_growth": {"chemical_potentials_from_elements_at_0_K_eV": {"Se": 0.0}, "in_equilibrium_with": ["elemental Se"], "adds_to_formation_energy_eV": 0.18}, "capture_of_a_carrier": {"charge_before": 1, "captures": "hole", "zero_phonon_line_eV": 0.66, "relaxation_energy_eV": 0.53, "mean_phonon_energy_meV": 11, "huang_rhys_factor": 47.2, "classical_barrier_to_nonradiative_capture_eV": 0.01, "emission_peak_if_radiative_eV": null, "emission_width_at_300_K_eV": null}}, "ground_state": {"method": "r²SCAN+rVV10", "program": "our DFT code", "energy_above_hull_meV_per_atom": 14, "magnetic_order": "none"}, "notes_on_the_results": {"notes": ["Charges from +2 to 0 were calculated, in a supercell of 50 atoms whose images lie 9.5 Å apart. There, at one mean-value k-point, away from Γ, VASP relaxed 21 defect structures with PBEsol, and then, with r²SCAN+rVV10, the best at each charge that the defect held. A relaxation stops, often at its first step in the second functional, once it is predicted to gain under 4 meV more in the first or 8 meV in the second, and that gain is counted. One that runs out of steps may have up to 50 meV left. The size correction (after Kumagai and Oba) uses a static permittivity of 13 to 99 by axis. Each of three sites of Se had its own search through the charges. The numbers here are for the site Se3, on which the defect costs least in r²SCAN+rVV10, to within 0.1 eV, in mid-gap.", "Aligned by the mean electrostatic potential, HSE06's valence-band top lies 0.13 eV below r²SCAN+rVV10's, and its conduction-band bottom 0.18 eV above r²SCAN+rVV10's, whose gap is 0.75 eV with the supercell's settings. Unless it is said below, a deep level stays put while those edges move, so its depth changes by that edge's shift.", "With r²SCAN+rVV10, VASP also relaxed the states that are stable or nearly so in a larger supercell, of 100 atoms whose images lie 13.7 Å apart, and corrected them likewise. That changed their energies by +0.10 eV at +2, +0.05 eV at +1 and +0.14 eV at 0. The results include those changes, while the structures, the relaxation that follows a capture and any other state's energy are the first cell's. Counting from the valence-band top, the first cell alone gave (+2/0) at 0.50 eV. A still larger cell might move the formation energy by up to as much again, either way.", "The level (+2/0) takes more than one electron at once (negative U), and there the charge +1 lies 0.14 eV higher.", "At a charge of +2, its 3 nearest As (at first 2.52 to 2.84 Å away) move by up to 0.6 Å outwards and 0.2 Å inwards. At a charge of 0, its 3 nearest As (at first 2.52 to 2.84 Å away) move by up to 0.6 Å outwards and 0.6 Å inwards.", "At a charge of +1 the defect can capture a hole from the valence-band top, which frees 0.66 eV. The atoms then move, by 5.6 amu^½ Å in mass-weighted distance, and give 0.53 eV to phonons, so the emission peaks at 0.13 eV. Of that relaxation, 0.08 eV is the correction for the cell's size, mostly for the ions' polarisation beyond it. The motion and its forces are only those within the cell. By the forces that set off that motion, the phonons' mean energy is 11 meV, and so the Huang–Rhys factor is 47. That makes the band 0.18 eV wide at half its height in the cold, and 0.39 eV at 300 K. The two states' parabolas cross 0.01 eV up, which is the classical barrier to capture without light. Any error in HSE06's gap passes into these energies. This capture is at the level (+2/+1), 0.66 eV above the valence-band top and 0.39 eV below the conduction-band bottom. That isn't among the levels above, since the state at a charge of +1 misses being stable by 0.14 eV where it comes nearest. In that state, with one unpaired electron and 49% of the atoms' spin on one As, its 3 nearest As (at first 2.52 to 2.84 Å away) move by up to 0.5 Å outwards and 0.2 Å inwards. Stiff modes rule the phonons' mean energy, so the Huang–Rhys factor is a lower bound. By these energies so much of what the capture frees goes to phonons that it would hardly give light, so its peak and width are only for information. In our tests in GaN, this method's emission peaks were 0.15 to 0.9 eV too low.", "No run was made at a negative charge, since the search stops where PBEsol shows no level of the defect's own for more electrons, so such a state isn't ruled out.", "The levels on the other sites are only for information, and are from r²SCAN+rVV10's energies in the first supercell, counted from HSE06's valence-band top. On Se1 it costs 0.04 eV less in mid-gap, and has (+2/0) at 0.52 eV. On Se2 it costs 0.05 eV more in mid-gap, and has (+2/+1) at 0.36 eV; (+1/0) at 0.39 eV.", "With the Fermi level at the conduction-band bottom, As on Se's site and a distant vacancy of As together cost 2.3 eV less, so there this vacancy may turn into such a pair. A separate search, for the crystal's doping limits, found this defect lower in the first supercell, with a formation energy at the valence-band top of 2.05 eV at a charge of −2, though perhaps on another site. So a stable charge or a level may be missing or wrong here.", "The remaining notes are on the crystal's structure and ground state.", "The crystal lies 14 meV per atom above another structure of this formula, a measured one (COD 9011471) in space group P2_1/c, whose strongest bonds, judged by their lengths, form layers.", "At its size, the gap in r²SCAN+rVV10 is typically 20 to 40% too narrow, by our tests, and can be under half the real one."]}, "run_times": {"this_property": ["Our DFT code, r²SCAN single point, 2 runs (10 atoms): 6 s (40 k-points) and 14 s (160 k-points) on 4 vCPUs (AMD EPYC).", "Our DFT code, r²SCAN single point with band energies, 2 runs (10 atoms, 108 k-points): 7 s (bands at 67 k-points) and 11 s (bands at 157 k-points) on 16 vCPUs (AMD EPYC).", "Our DFT code, r²SCAN single point with band energies, 5 runs (10 atoms): from 9 s (108 k-points, bands at 10 k-points) to 18 s (108 k-points, bands at 55 k-points) on 4 vCPUs (AMD EPYC), summing to 65 s.", "Our DFT code, HSE06 single point with band energies (10 atoms, 81 k-points, bands at 13 k-points): 4.7 min on 16 vCPUs (AMD EPYC).", "Our DFT code, r²SCAN DFPT Γ-point phonons, permittivity and Born charges with their ground state (10 atoms, 108 k-points, 450-point k-mesh for the density and further k-points of its own for the field's response): 3.0 min on 16 vCPUs (AMD EPYC).", "pydefect, finite-size charge corrections, 22 runs: 2 to 3 s each on 4 vCPUs, summing to 46 s.", "Its runs, timed or not, include those on the perfect crystal, and any on an element, but not those behind its hull of competing phases."]}}